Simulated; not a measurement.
{"formula": "RbFeRhAs2", "space_group": "I-4m2", "property": "band gap", "method": {"name": "HSE06, without phonons or spin–orbit coupling", "program": "dft", "known_error": "In our tests HSE06 closed several narrow gaps, of up to 0.3 eV, and an optical one of 0.75 eV. A zero can also be false where the real crystal has a lower symmetry."}, "notes": ["The run keeps the crystal's symmetry, so it could miss a gap that needs orbitals or charges to order.", "The remaining notes are on the crystal's structure and ground state.", "r²SCAN puts the magnetic metals Cr, Fe and Co too low in energy beside many of their compounds, so one that has been made can seem unstable, most of all where that element is among its competing phases.", "r²SCAN can give a metal moments that are too large, or that the real one lacks, and can choose the wrong order."], "caution": "The crystal's structure or ground state is in some doubt; see the notes after the results.", "values": {"band_gap_eV": 0.0}, "structure": {"cell": {"a": 4.025, "c": 13.975}, "sites": [["Rb", "2a", 0, 0, 0], ["Fe", "2c", 0, 0.5, 0.25], ["Rh", "2d", 0, 0.5, 0.75], ["As", "4e", 0, 0, 0.3448]], "relaxed_in": "r²SCAN", "starting_structure": "a calculated one from the Open Quantum Materials Database"}, "ground_state": {"method": "r²SCAN", "program": "dft", "energy_above_hull_meV_per_atom": 49, "band_gap_eV": 0.0, "magnetic_order": "antiferromagnetic"}, "notes_on_the_results": {"notes": ["The bands touch, cross or nearly do, so any gap is under 0.05 eV.", "The band edges aren't followed once the gap has closed, so how far the bands overlap or have crossed is unknown.", "The remaining notes are on the crystal's structure and ground state.", "The ground state's bands, in r²SCAN, touch or overlap only slightly, and that functional can close a real gap."]}, "run_times": {"this_property": ["HSE06 single point with band energies, 3 runs (10 atoms, 90 k-points, spin-polarised): from 85 s (bands at 6 k-points) to 1.8 min (bands at 14 k-points) on 16 vCPUs (Intel Xeon), summing to 4.8 min.", "HSE06 single point (10 atoms, 90 k-points, spin-polarised): 68 s on 16 vCPUs (Intel Xeon).", "Together these used 95 vCPU-minutes."]}}